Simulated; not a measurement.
{"formula": "Co2AlSi", "space_group": "Fm-3m", "property": "surface energy and work function", "of": {"face": "(1 1 1)", "terminations": ["half a plane of Co, with Al at 0.80 Å beneath it as cut", "half a plane of Co, with Si at 0.80 Å beneath it as cut"]}, "method": {"name": "r²SCAN on a slab", "program": "dft", "known_error": "In our r²SCAN tests on four faces of Fe and Ni, work functions were 0.25 to 1.0 eV too low, and Fe's mean surface energy matched measurement; other magnets' are untested."}, "notes": ["The slab was started in the crystal's magnetic order, and no other was tried at the face.", "The surface stress is rough: in our test on one face of a metal, it went from 0.8 to 1.9 N/m with the mesh and the thickness.", "The moments are sizes, for each element's outermost atoms, however deep those lie. Each is within a sphere whose radius is about 0.4 of its atom's shortest bond, so a change in that bond at the face changes the value by that alone.", "The cut leaves half of one plane on each side, and a face that ends in a whole plane can have very different values.", "The cut breaks 22.3 Al–Si (2.78 Å), 22.3 Co–Al (2.41 Å), 22.3 Co–Co (2.78 Å) and 22.3 Co–Si (2.41 Å) bonds per nm², for the two new faces together.", "The slab's two sides differ, so its energy and stress are their means, and any pair of numbers is in the order of the terminations.", "The slab is bare and stoichiometric. A learned potential (PET-OMat) chose its cut and starting positions, from which r²SCAN relaxed it, with its middle held. A reconstruction may have been missed, and no other thickness was tried.", "The remaining notes are on the crystal's structure and ground state.", "r²SCAN can give a metal moments that are too large, or that the real one lacks, and can choose the wrong order."], "structure": {"cell": {"a": 5.57}, "sites": [["Co", "8c", 0.25, 0.25, 0.25], ["Al", "4a", 0, 0, 0], ["Si", "4b", 0.5, 0.5, 0.5]], "relaxed_in": "r²SCAN", "starting_structure": "a calculated one from the Alexandria database", "slab": {"atoms": 32, "thickness_A": 12.9, "surface_cell": {"a": 3.94, "b": 6.82, "gamma": 90.0}}}, "values": {"mean_surface_energy_J_per_m2": 2.31, "work_function_eV": [4.22, 4.24], "mean_tensile_surface_stress_averaged_over_directions_N_per_m": 3.1, "outer_atoms_move_out_from_slab_middle_A": [{"Co": -0.26}, {"Co": -0.17}], "moment_within_spheres_of_topmost_atoms_μB": [{"Co": 1.71}, {"Co": 1.64}], "their_moment_within_spheres_in_the_crystal_μB": [{"Co": 0.74}, {"Co": 0.74}]}, "ground_state": {"method": "r²SCAN", "program": "dft", "energy_above_hull_meV_per_atom": 0, "magnetic_order": "ferromagnetic"}, "notes_on_the_results": {"notes": ["Another cut of this face gives 2.41 J/m², as the mean of its two sides."]}, "run_times": {"this_property": ["The learned potential PET-OMat, first guess at the structure, which DFT may not use (4 atoms): 10 s on 4 vCPUs (Intel Xeon).", "The learned potential PET-OMat, screening and relaxations of candidate slabs, 3 runs (at most 96 atoms): from 19 s (1 face) to 64 s (7 faces) on 16 vCPUs, summing to 1.9 min.", "r²SCAN relaxation in a fixed cell (24 atoms, 70 k-points, spin-polarised, cell with vacuum, 5 steps): 85 s on 4 vCPUs (AMD EPYC 9R45).", "r²SCAN single point, 2 runs (spin-polarised): 2.4 min (4 atoms, 4,620 k-points) and 4.0 min (24 atoms, 140 k-points, cell with vacuum) on 4 vCPUs (Intel Xeon).", "r²SCAN relaxation in a fixed cell, 3 runs (spin-polarised, cell with vacuum): from 18 s (16 atoms, 100 k-points, 5 steps) to 6.8 min (32 atoms, 60 k-points, 12 steps) on 16 vCPUs, summing to 8.2 min.", "r²SCAN single point, 4 runs (spin-polarised): from 19 s (16 atoms, 196 k-points, cell with vacuum) to 2.4 min (32 atoms, 112 k-points, cell with vacuum) on 16 vCPUs (AMD EPYC), summing to 4.9 min.", "r²SCAN single point, 2 runs (spin-polarised): 59 s (4 atoms, 4,116 k-points) and 88 s (8 atoms, 2,352 k-points) on 4 vCPUs (AMD EPYC).", "Together these used 4.7 vCPU-hours.", "These runs were for 4 cuts of its faces together."]}}